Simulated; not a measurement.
{"series": "Cr on Al's site in Al2O3, at each charge, as a scatterer of heat", "what_changes": "the charge", "about": "These values are gathered from the members' own records, and the series may have further members that aren't given here. A pair of members is compared in the methods that have both. The methods disagree on it if two put it in opposite orders, each by more than any stated margin, and it's otherwise too close to tell if one is within that margin. Signs are counted likewise. A percentage is null where the mean size is within the margin. Agreement between methods doesn't show that they're right.", "quantities": [{"quantity": "the thermal resistivity that 1e20 defects per cm³ add at 300 K, in m K/kW", "methods_and_checks": ["Each value is from VASP's force constants in that method, our T-matrix for one defect, and phono3py's Boltzmann equation, with our own sum over the three lowest branches. HSE06 and PBEsol take part of their force constants from r²SCAN, so the three aren't independent. Scattering by free carriers is left out, and for dopants that give them the measured added resistivity is typically four times r²SCAN's. For other impurities r²SCAN's is typically off by a factor of 1.6, either way. Both missed our pass mark of 1.5. Defects nearly always lower the conductivity, so the tally of signs says little here."], "members": [{"member": "a charge of 0", "r²SCAN": 1.56, "HSE06": 1.43, "PBEsol": 1.65}, {"member": "a charge of −1", "r²SCAN": 9.49, "HSE06": 7.67, "PBEsol": 7.08}], "agreement": {"all methods": {"on_each_member's_sign": {"agree": 2, "disagree": 0}, "on_each_pair's_order": {"agree": 1, "disagree": 0}}, "HSE06 against r²SCAN": {"on_each_member's_sign": {"agree": 2, "disagree": 0}, "on_each_pair's_order": {"agree": 1, "disagree": 0}, "mean_difference": -0.975, "mean_absolute_difference_as_percent_of_the_mean_size": 17.6, "mean_absolute_difference_in_changes_between_members_as_percent_of_their_mean_size": 21.3}, "PBEsol against r²SCAN": {"on_each_member's_sign": {"agree": 2, "disagree": 0}, "on_each_pair's_order": {"agree": 1, "disagree": 0}, "mean_difference": -1.16, "mean_absolute_difference_as_percent_of_the_mean_size": 22.6, "mean_absolute_difference_in_changes_between_members_as_percent_of_their_mean_size": 31.5}}}, {"quantity": "the fall in the conductivity, as a mean over directions, at 300 K with 1e20 defects per cm³, in per cent", "methods_and_checks": ["Each value is from VASP's force constants in that method, our T-matrix for one defect, and phono3py's Boltzmann equation, with our own sum over the three lowest branches. HSE06 and PBEsol take part of their force constants from r²SCAN, so the three aren't independent. Scattering by free carriers is left out, and for dopants that give them the measured added resistivity is typically four times r²SCAN's. For other impurities r²SCAN's is typically off by a factor of 1.6, either way. Both missed our pass mark of 1.5. Defects nearly always lower the conductivity, so the tally of signs says little here."], "members": [{"member": "a charge of 0", "r²SCAN": 5.7, "HSE06": 5.0, "PBEsol": 5.6}, {"member": "a charge of −1", "r²SCAN": 26.9, "HSE06": 21.9, "PBEsol": 20.3}], "agreement": {"margin": 1.0, "all methods": {"on_each_member's_sign": {"agree": 2, "disagree": 0}, "on_each_pair's_order": {"agree": 1, "disagree": 0}}, "HSE06 against r²SCAN": {"on_each_member's_sign": {"agree": 2, "disagree": 0}, "on_each_pair's_order": {"agree": 1, "disagree": 0}, "mean_difference": -2.85, "mean_absolute_difference_as_percent_of_the_mean_size": 17.5, "mean_absolute_difference_in_changes_between_members_as_percent_of_their_mean_size": 20.3}, "PBEsol against r²SCAN": {"on_each_member's_sign": {"agree": 2, "disagree": 0}, "on_each_pair's_order": {"agree": 1, "disagree": 0}, "mean_difference": -3.35, "mean_absolute_difference_as_percent_of_the_mean_size": 20.6, "mean_absolute_difference_in_changes_between_members_as_percent_of_their_mean_size": 30.7}}}, {"quantity": "the guest's mean stiffness against being moved alone, as a change in per cent from that of the atom that it replaces", "methods_and_checks": ["Each value is from VASP's force constants in that method, our T-matrix for one defect, and phono3py's Boltzmann equation, with our own sum over the three lowest branches. HSE06 and PBEsol take part of their force constants from r²SCAN, so the three aren't independent. Scattering by free carriers is left out, and for dopants that give them the measured added resistivity is typically four times r²SCAN's. For other impurities r²SCAN's is typically off by a factor of 1.6, either way. Both missed our pass mark of 1.5."], "members": [{"member": "a charge of 0", "r²SCAN": 34.0, "HSE06": 37.0, "PBEsol": 33.0}, {"member": "a charge of −1", "r²SCAN": -14.0, "HSE06": -11.0, "PBEsol": -15.0}], "agreement": {"margin": 2.0, "all methods": {"on_each_member's_sign": {"agree": 2, "disagree": 0}, "on_each_pair's_order": {"agree": 1, "disagree": 0}}, "HSE06 against r²SCAN": {"on_each_member's_sign": {"agree": 2, "disagree": 0}, "on_each_pair's_order": {"agree": 1, "disagree": 0}, "mean_difference": 3.0, "mean_absolute_difference_as_percent_of_the_mean_size": 12.5, "mean_absolute_difference_in_changes_between_members_as_percent_of_their_mean_size": 0.0}, "PBEsol against r²SCAN": {"on_each_member's_sign": {"agree": 2, "disagree": 0}, "on_each_pair's_order": {"agree": 1, "disagree": 0}, "mean_difference": -1.0, "mean_absolute_difference_as_percent_of_the_mean_size": 4.2, "mean_absolute_difference_in_changes_between_members_as_percent_of_their_mean_size": 0.0}}}]}